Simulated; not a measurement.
{"formula": "AgPtO3", "space_group": "Fd-3m", "property": "magnetic moments under pressure", "method": {"name": "r²SCAN, from cells of slightly less and more volume with the shape and atoms relaxed, at 0 K", "program": "dft", "known_error": "In our tests of r²SCAN on three strongly magnetic metals, the net moment's fall with pressure was within 12% of the measured one in two of them, but three times too small in YFe₂, and in 29 crystals whose d ln m/d ln V was 1 or more, another meta-GGA found no magnetic order in half, and typically differed by a factor of two in the rest."}, "notes": ["The values leave out spin–orbit coupling.", "The remaining notes are on the crystal's structure and ground state.", "Without a U, r²SCAN can turn an insulating oxide or halide with moments into a metal.", "r²SCAN can give a metal moments that are too large, or that the real one lacks, and can choose the wrong order."], "caution": "The crystal's structure or ground state is in some doubt; see the notes after the results.", "values": {"log_moment_slope_with_log_volume": -0.01, "hydrostatic_bulk_modulus_GPa": 147}, "structure": {"origin_choice": 2, "cell": {"a": 10.036}, "sites": [["Ag", "16c", 0, 0, 0], ["Pt", "16d", 0.5, 0.5, 0.5], ["O", "48f", 0.4136, 0.125, 0.125]], "relaxed_in": "r²SCAN", "starting_structure": "a guess, made by putting other elements into another crystal's structure, and relaxing or resizing it with learned potentials"}, "ground_state": {"method": "r²SCAN", "program": "dft", "energy_above_hull_meV_per_atom": 36, "magnetic_order": "ferromagnetic"}, "notes_on_the_results": {"notes": ["With 2% less and more volume (steps of 0.02 in ln V), and the shape and atoms relaxed, in the same magnetic order, the pressure changes by +3.06 and −2.80 GPa, which is a bulk modulus of 147 GPa.", "The integral of the spin density's size, which is 0.21 μB per atom, changes by −0.01% when squeezed and by −0.06% when stretched, so d ln m/d ln V is −0.01. The net moment changes by −0.001 and 0.000 μB per formula unit.", "The remaining notes are on the crystal's structure and ground state.", "The crystal lies 36 meV per atom above another structure of this formula, one from our own calculations in space group Cmmm.", "The Ag and Pt ions lie on a symmetry axis and, by a rough count from the net moment, may have their d level partly filled, and no run started from a Jahn–Teller distortion that alternates from ion to ion. So r²SCAN could have missed a gap that needs such a distortion, or an order of the orbitals or charges."]}, "run_times": {"this_property": ["r²SCAN relaxation in a fixed cell, 3 runs (20 atoms, 7×7×7 k-mesh, spin-polarised): from 23 s (3 steps) to 35 s (4 steps) on 16 vCPUs (Intel Xeon), summing to 83 s."]}}